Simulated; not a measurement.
{"formula": "Y2FeNi", "space_group": "Amm2", "property": "Bader charges", "method": {"name": "r²SCAN, with Bader's analysis of the density", "program": "our DFT code", "known_error": "In our tests on over 100 crystals, our DFT code's and VASP's mean charges of an element differed by 0.01 e in the median, and by about 0.3 e at most, in perchlorates, where our DFT code's match a calculation with all the electrons."}, "notes": ["Sites are numbered by element in the order of the structure's list, and are given only where an element's atoms differ by 0.05 e or more.", "A Bader charge is not an oxidation state: in a salt it's usually smaller, and in an alloy it also counts how the atoms share the space.", "Our own script averages the atoms' charges, and gives any maximum of the density on a bond between two like atoms of a non-metal or metalloid to those atoms.", "Electrons between the atoms, as in an electride, count as an atom's unless the density has a maximum there.", "The remaining notes are on the crystal's structure and ground state.", "r²SCAN puts the magnetic metals Cr, Fe and Co too low in energy beside many of their compounds, so one that has been made can seem unstable, most of all where that element is among its competing phases.", "r²SCAN can give a metal moments that are too large, or that the real one lacks, and can choose the wrong order."], "structure": {"cell": {"a": 3.917, "b": 4.09, "c": 10.647}, "sites": [["Y", "2a", 0, 0, 0], ["Y", "2b", 0.5, 0, 0.2902], ["Fe", "2a", 0, 0, 0.7014], ["Ni", "2b", 0.5, 0, 0.5842]], "relaxed_in": "r²SCAN", "starting_structure": "a calculated one from the Alexandria database"}, "values": {"mean_charges_e": {"Y": 1.44, "Fe": -1.25, "Ni": -1.64}, "charges_of_unlike_sites_e": {"Y1": 1.47, "Y2": 1.41}, "mean_basin_volumes_Å3": {"Y": 18.0, "Fe": 24.7, "Ni": 24.7}}, "ground_state": {"method": "r²SCAN", "program": "our DFT code", "energy_above_hull_meV_per_atom": 85, "magnetic_order": "antiferromagnetic"}, "run_times": {"this_property": ["Our DFT code, r²SCAN single point with Bader charges (8 atoms, 1,248 k-points, spin-polarised): 48 s on 16 vCPUs (AMD EPYC)."]}}